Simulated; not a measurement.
{"formula": "EuBi2O4I", "space_group": "P4/mmm", "property": "lattice thermal conductivity", "of": {"temperature_K": 600}, "method": {"name": "the phonons' Boltzmann equation with three-phonon, four-phonon and isotope scattering but none by spins, and wave-like tunnelling between branches, on forces from r²SCAN", "program": "The DFT code, phono3py 4.13 and FourPhonon 1.3, with our own scripts for the force constants", "known_error": "In our test of r²SCAN near 300 K on 7 crystals with such strongly damped phonons, it was typically a factor of 1.4 from the measured value, and mostly too low. None of those was a metal or a magnet, or held hydrogen."}, "notes": ["The conductivity is a mean over directions, for the perfect lattice as it is at 0 K, whether or not that survives to this temperature.", "The force constants were fitted to the forces in 48 randomly displaced supercells, with Born charges found by perturbation theory with PBEsol+U, on the crystal as relaxed in that, with a U of 8.8 eV on Eu.", "The strongest bonds set the cubic forces' share, which says little of a loosely held atom.", "The carriers' medians are weighted by the heat that each mode carries, and that of the free path needn't be the product of the other two. These medians follow whichever modes still carry the heat, so more scattering can raise them.", "The carriers' speed along a direction is only its part that way, and the figures that name no direction are of the mean.", "Branches are counted from the lowest at each wavevector.", "The phonons' mesh has 1,125 wavevectors, and a listed mode's share of the heat is that of all its equivalent wavevectors together. The modes nearest Γ also stand for the longer waves that the mesh misses, so their shares, and those of the lowest frequencies, depend on the mesh. The four-phonon rates are sampled at random, so the lifetime and share of a mode that is scattered mostly that way can be far off.", "Tunnelling between branches is in the conductivity, and is left out of the shares of the heat and of the medians.", "The heat capacity and the diffusivity too are the vibrations' alone.", "Wavevectors q are in the reciprocal axes of the conventional cell.", "The vibrations are calculated without spin–orbit coupling, which can shift them with such heavy atoms.", "The remaining notes are on the crystal's structure and ground state.", "r²SCAN puts Eu's filled 4f levels too high, which narrows the gap of a compound of divalent Eu or closes it, and its volume can be 5% too small. It also binds trivalent Eu too weakly, by about 0.6 eV for each Eu atom beyond its usual error, in our test against measurement.", "Beside the open 4f shell of trivalent Ce, Eu or Yb, the gap in r²SCAN usually opens at the 4f levels, and was 4 to 8 times too narrow in our tests on five oxides.", "With spin–orbit coupling a gap in r²SCAN is usually too narrow, so it needn't be nearer the real one than the gap without.", "r²SCAN can choose the wrong magnetic order, or give one to a crystal that really has none."], "caution": "Some of these results are doubtful; see the notes after them.", "values": {"conductivity_W_per_m_K": 3.0, "conductivity_by_axis_W_per_m_K": {"a": 4.1, "b": 4.1, "c": 0.75}, "isotopically_pure_conductivity_W_per_m_K": 3.0, "conductivity_in_100_nm_grains_W_per_m_K": 2.6, "conductivity_by_axis_within_one_100_nm_grain_W_per_m_K": {"a": 3.5, "b": 3.5, "c": 0.56}, "frequency_below_which_heat_is_carried_in_100_nm_grains_cm-1": {"50%": 73, "90%": 317}, "percent_of_heat_by_the_lowest_three_branches_in_100_nm_grains": 45, "lattice_thermal_diffusivity_mm2_per_s": 1.4, "isochoric_heat_capacity_MJ_per_m3_K": 2.11, "heat_carriers": {"median_free_path_nm": 7.4, "median_speed_km_per_s": 2.0, "median_lifetime_ps": 4.5, "percent_of_heat_capacity_that_carries_half_the_heat": 4.5}, "heat_carriers_along_the_best_direction": {"median_speed_km_per_s": 1.7, "median_lifetime_ps": 4.2, "percent_of_heat_capacity_that_carries_half_the_heat": 3.4}, "heat_carriers_along_the_worst_direction": {"median_speed_km_per_s": 1.5, "median_lifetime_ps": 18, "percent_of_heat_capacity_that_carries_half_the_heat": 0.09}, "frequency_below_which_heat_is_carried_cm-1": {"50%": 67, "90%": 304}, "percent_of_heat_by_frequency_cm-1": {"0 to 50": 39, "50 to 100": 36, "100 to 150": 7, "150 to 200": 2, "200 to 250": 1, "250 to 300": 4, "300 to 350": 6, "over 350": 5}, "percent_of_heat_by_branch": {"1": 15, "2": 22, "3": 16, "4": 5, "5": 6, "6": 5, "7 to 24": 31}, "modes_that_carry_the_most_heat": [{"branch": 2, "at": "q = (1/15, 0, 0)", "equivalent_wavevectors": 4, "frequency_cm-1": 16, "speed_km_per_s": 2.8, "lifetime_ps": 71, "percent_of_heat": 3.3}, {"branch": 3, "at": "q = (1/15, 0, 0)", "equivalent_wavevectors": 4, "frequency_cm-1": 24, "speed_km_per_s": 4.2, "lifetime_ps": 25, "percent_of_heat": 2.7}, {"branch": 1, "at": "q = (1/15, 0, 1/5)", "equivalent_wavevectors": 8, "frequency_cm-1": 19, "speed_km_per_s": 2.0, "lifetime_ps": 48, "percent_of_heat": 2.3}, {"branch": 3, "at": "q = (1/15, 1/15, 1/5)", "equivalent_wavevectors": 8, "frequency_cm-1": 40, "speed_km_per_s": 3.7, "lifetime_ps": 9.7, "percent_of_heat": 1.4}, {"branch": 3, "at": "q = (1/15, 1/15, 0)", "equivalent_wavevectors": 4, "frequency_cm-1": 37, "speed_km_per_s": 4.1, "lifetime_ps": 15, "percent_of_heat": 1.4}, {"branch": 2, "at": "q = (1/15, 0, 1/5)", "equivalent_wavevectors": 8, "frequency_cm-1": 20, "speed_km_per_s": 2.4, "lifetime_ps": 19, "percent_of_heat": 1.3}, {"branch": 2, "at": "q = (1/15, 1/15, 0)", "equivalent_wavevectors": 4, "frequency_cm-1": 17, "speed_km_per_s": 2.1, "lifetime_ps": 51, "percent_of_heat": 1.3}, {"branch": 2, "at": "q = (2/15, 1/15, 0)", "equivalent_wavevectors": 8, "frequency_cm-1": 30, "speed_km_per_s": 2.5, "lifetime_ps": 23, "percent_of_heat": 1.3}], "heat_capacity_weighted_anharmonic_linewidth_percent_of_frequency": 5.8, "cubic_forces_at_classical_thermal_displacements_percent_of_harmonic": 22, "four_phonon_percent_of_heat_carrying_phonons_scattering": 20, "tunnelling_percent_of_conductivity": 10}, "structure": {"cell": {"a": 3.944, "c": 9.708}, "sites": [["Eu", "1a", 0, 0, 0], ["Bi", "2h", 0.5, 0.5, 0.2568], ["O", "4i", 0, 0.5, 0.1462], ["I", "1b", 0, 0, 0.5]], "relaxed_in": "r²SCAN", "starting_structure": "a measured one from the Crystallography Open Database"}, "ground_state": {"method": "r²SCAN", "program": "dft", "energy_above_hull_meV_per_atom": 0, "magnetic_order": "antiferromagnetic"}, "notes_on_the_results": {"notes": ["The forces are those of the antiferromagnetic state that was calculated, at 0 K. Its spins then have less symmetry than the crystal, so the fit averages the force constants over their domains, and misses the harmonic forces by 1.9%. Heat that the spins carry is left out, and so is their scattering of phonons. That scattering would lower the lattice's part, above all where the spins are disordered. In our test at 300 K, MnF₂, MnO and MnTe, and NiO and Fe₂O₃ with a U, came out at 0.7 to 1.4 times their measured conductivities, but Cr₂O₃ at 3.4 times.", "The conductivity would be 42% higher without four-phonon scattering, and 2% lower in the relaxation-time approximation. The rise without four-phonon scattering is more than those collisions' share suggests, partly since it rests on modes with little other scattering, which are sampled coarsely.", "Our own correction for the longest sound waves, which phono3py's mesh samples poorly, gives 6% of the conductivity.", "The grains' walls are taken to scatter every phonon. The conductivity in grains includes 0.30 W/(m K) of tunnelling, which was calculated again with the walls' scattering added to the modes' widths. The values by axis within one grain include tunnelling.", "Tunnelling isn't calculated again for the mean values without four-phonon scattering and with one isotope of each element, but is held at 0.29 W/(m K).", "By the fitted force constants, the lowest optical mode at Γ is 55 cm⁻¹, moving the atoms mostly perpendicular to c, with 83% of its kinetic energy on I and 15% on Bi; and the lowest mode of the waves that double the cell, at Z, is 23 cm⁻¹, moving the atoms mostly perpendicular to c, with 68% of its kinetic energy on Bi and 24% on Eu. Under 40 cm⁻¹ the fit can be off by tens of cm⁻¹, and can hide a weak instability. A mode can be low because its atoms are heavy, so these shares needn't show which atom is held most loosely.", "At 600 K its phonons are strongly damped. Heat then also shifts their frequencies, which is left out, and can change the value by a third or more.", "A separate calculation of its harmonic spectrum, by frozen waves, found no imaginary mode at its own wavevectors.", "The remaining notes are on the crystal's structure and ground state.", "Its Eu has a moment of about 6 μB, which marks it as trivalent, or nearly so. The real trivalent ion has no moment in its ground state, since its orbital moment, which is left out here, cancels its spin. r²SCAN also puts its one empty majority-spin 4f level at or just above the Fermi level, which closes any real gap or makes it far too narrow."]}, "run_times": {"this_property": ["Drawing of randomly displaced supercells: 1 s on 4 vCPUs (AMD EPYC).", "r²SCAN single point, 52 runs (spin-polarised): from 22 s (48 atoms, 2×2×2 k-mesh) to 2.7 min (80 atoms, 18 k-points) on 16 vCPUs (AMD EPYC), summing to 46 min.", "PBEsol+U single point, 4 runs (16 atoms, spin-polarised): from 8 s (16 k-points, light settings) to 15 s (36 k-points) on 4 vCPUs (AMD EPYC), summing to 46 s.", "PBEsol+U search for the lowest filling of the orbitals, 2 runs (16 atoms, 8 k-points, spin-polarised, light settings): 7 to 43 s each on 4 vCPUs (AMD EPYC).", "PBEsol+U relaxation, 2 runs (16 atoms, spin-polarised): 12 s (126 k-points, 2 steps) and 16 s (36 k-points, 6 steps) on 16 vCPUs (AMD EPYC).", "PBEsol+U single point with band energies, 2 runs (16 atoms, 126 k-points, spin-polarised): 20 s (bands at 65 k-points) and 20 s (bands at 33 k-points) on 16 vCPUs (AMD EPYC).", "PBEsol+U DFPT permittivity and Born charges with their ground state (16 atoms, 72 k-points, 200-point k-mesh for the density and further k-points of its own for the field's response, spin-polarised): 3.6 min on 16 vCPUs (AMD EPYC).", "phono3py and FourPhonon, phonon Boltzmann transport with three-phonon scattering and randomly sampled four-phonon processes, after a fit of force constants to given forces (8 atoms, 1,125 three-phonon q-points): 2.0 min on 16 vCPUs (AMD EPYC).", "Together these used 14 vCPU-hours."]}}